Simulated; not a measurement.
{"formula": "BaYb2NiO5", "space_group": "Immm", "property": "a calculation that gave no result", "of": {"calculation": "small strains"}, "method": {"name": "small strains, for the crystal as relaxed in r²SCAN+U (U = 2.4 eV on Ni)", "program": "The DFT code for the ground state"}, "notes": ["The remaining notes are on the crystal's structure and ground state.", "A real form can lie above another if it is made at high pressure or temperature. DFT can also misrank two forms, as r²SCAN puts rutile above anatase, and hcp Co above bcc.", "r²SCAN binds trivalent Yb too weakly, by about 0.6 eV for each Yb atom beyond its usual error, and divalent YbCl₂ by 0.4, in our tests against measurement. It also puts Yb's filled 4f levels too high, which narrows the gap of a compound of divalent Yb or closes it.", "Beside the open 4f shell of trivalent Ce, Eu or Yb, the gap in r²SCAN+U usually opens at the 4f levels, and was 4 to 8 times too narrow in our tests on five oxides.", "r²SCAN+U can choose the wrong magnetic order, or give one to a crystal that really has none."], "structure": {"cell": {"a": 3.748, "b": 5.688, "c": 11.195}, "sites": [["Ba", "2a", 0, 0, 0], ["Yb", "4j", 0.5, 0, 0.2968], ["Ni", "2c", 0.5, 0.5, 0], ["O", "2d", 0.5, 0, 0.5], ["O", "8l", 0, 0.2394, 0.3496]], "relaxed_in": "r²SCAN+U (U = 2.4 eV on Ni)", "starting_structure": "a measured one from the Crystallography Open Database"}, "ground_state": {"method": "r²SCAN+U", "program": "dft", "energy_above_hull_meV_per_atom": 21, "magnetic_order": "antiferromagnetic"}, "notes_on_the_results": {"notes": ["A strained cell's electrons did not reach self-consistency.", "The remaining notes are on the crystal's structure and ground state.", "Another structure of this formula, a measured one (COD 1006038) in space group Pnma, lies 21 meV per atom below the crystal."]}, "run_times": {"this_calculation": ["r²SCAN+U relaxation in a fixed cell for the elastic constants, with its SCF unconverged, 5 runs (18 atoms, 8×8×8 k-mesh, spin-polarised): 12 to 27 min each on 16 vCPUs (AMD EPYC), summing to 90 min.", "r²SCAN+U relaxation in a fixed cell for the elastic constants (18 atoms, 8×8×8 k-mesh, spin-polarised, 4 steps): 40 min on 16 vCPUs (AMD EPYC).", "Together these used 35 vCPU-hours."]}}